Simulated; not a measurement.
{"formula": "Eu(HF)(BF4)2F", "space_group": "P2_1/m", "property": "magnetic ground state among collinear orders", "method": {"name": "r²SCAN", "program": "dft", "known_error": "On compounds whose moments are Eu's in our tests, it told rightly whether a magnet has a net moment or is an antiferromagnet in 40 of 65, gave a net moment to 25 of the 51 antiferromagnets, and gave moments to all 6 that have no magnetic order. Its competing phases and elements may have used any of our builds. Put on one zero, their energies agreed within 0.13 meV per atom in nine of ten, but about one magnetic run in fifty ended in another state."}, "notes": ["The moments are spins alone, and a site's is that within a sphere whose radius is about 0.4 of its atom's shortest bond.", "r²SCAN puts Eu's filled 4f levels too high, which narrows the gap of a compound of divalent Eu or closes it, and its volume can be 5% too small. It also binds trivalent Eu too weakly, by about 0.6 eV for each Eu atom beyond its usual error, in our test against measurement.", "Beside the open 4f shell of trivalent Ce, Eu or Yb, the gap in r²SCAN usually opens at the 4f levels, and was 4 to 8 times too narrow in our tests on five oxides."], "caution": "Some of these results are doubtful; see the notes after them.", "structure": {"cell": {"a": 7.063, "b": 5.773, "c": 8.676, "beta": 113.14}, "sites": [["Eu", "2e", 0.2317, 0.25, 0.155], ["B", "2e", 0.4208, 0.25, 0.8098], ["B", "2e", 0.7403, 0.25, 0.5498], ["H", "2e", 0.9397, 0.25, 0.3544], ["F", "2a", 0, 0, 0], ["F", "2e", 0.2756, 0.25, 0.8842], ["F", "2e", 0.3301, 0.25, 0.6401], ["F", "2e", 0.5692, 0.25, 0.3975], ["F", "2e", 0.9198, 0.25, 0.5199], ["F", "2e", 0.9421, 0.25, 0.2444], ["F", "4f", 0.2631, 0.5527, 0.3567], ["F", "4f", 0.4507, 0.5521, 0.1315]], "relaxed_in": "r²SCAN", "starting_structure": "a guess, made by putting other elements into another crystal's structure, and relaxing or resizing it with learned potentials"}, "values": {"magnetic_order": "ferromagnetic", "kind_of_order_is_decided_in_this_method": false, "net_moment_μB_per_formula_unit": 6.0, "magnetisation_T": 0.43, "site_moments_μB": {"Eu": 5.86}, "list_of_orders": [{"order": "parallel spins", "energy_meV_per_magnetic_atom": 0}, {"order": "spins opposed in none of the Eu–Eu pairs at 4.40 Å, none at 6.16 Å, all at 6.38 Å and none at 7.06 Å", "energy_meV_per_magnetic_atom": 0.0}, {"order": "spins opposed in none of the Eu–Eu pairs at 4.40 Å, all at 6.16 Å, none at 6.38 Å and all at 7.06 Å", "energy_meV_per_magnetic_atom": 0.0}, {"order": "spins opposed in none of the Eu–Eu pairs at 4.40 Å, all at 6.16 Å, all at 6.38 Å and all at 7.06 Å", "energy_meV_per_magnetic_atom": 0.0}, {"order": "spins opposed in all of the Eu–Eu pairs at 4.40 Å, none at 6.16 Å, all at 6.38 Å and all at 7.06 Å", "energy_meV_per_magnetic_atom": 1.2}]}, "ground_state": {"method": "r²SCAN", "program": "dft", "energy_above_hull_meV_per_atom": 0}, "notes_on_the_results": {"notes": ["By their coarse meshes of k-points, the list's energies can be several meV off.", "Its Eu has a moment of about 6 μB, which marks it as trivalent, or nearly so. The real trivalent ion has no moment in its ground state, since its orbital moment, which is left out here, cancels its spin. r²SCAN also puts its one empty majority-spin 4f level at or just above the Fermi level, which closes any real gap or makes it far too narrow.", "The magnetic order is undecided, since the lowest states are too close to rank with confidence. One of them has opposed spins and no net moment, and the values are for another. The pairs that F bridges at over 140° are Eu–F–Eu at 4.40 Å (180°).", "This is the lowest state found from ten collinear starts. The list's distances and energies, per Eu, are from rougher runs with fewer k-points, on the structure relaxed from parallel spins. With the full k-points, and relaxed only where that promised a gain, the best other state lies within 0.1 meV per Eu of it. In the rougher runs, an opposed order at +1.2 meV per Eu has a gap in r²SCAN that is 0.20 eV wider than parallel spins'. The list leaves out further states, from +0.7 up."]}}